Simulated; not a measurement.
{"material": "amorphous SiO₂/largely crystalline HfO₂ with an oxide layer of 75% Y and 25% Gd", "family": "dipole layers between amorphous silica and largely crystalline hafnia", "design": {"dopant": "Y", "codopant": "Gd", "share": 25}, "added_cations_1e14_per_cm2": {"Gd": 1.81, "Y": 5.44}, "method": "Learned potentials made this structure. NEP89 quenched the two films, and PET-MAD relaxed them, and then, with every mass set to 25 u, melted the middle of the stack at 5000 K, held it at 3200 K for 4.5 ps, cooled it to 1400 K in 9 ps and then to 100 K, and relaxed it. r²SCAN in VASP at 420 eV (PAW, Γ point, dipole correction) then relaxed it for up to 12 steps, towards 0.12 eV/Å. Atoms tagged 0 stayed where the potentials put them, and those tagged 2 moved as one body. A threshold shift is the vacuum step of a blank, which is the same stack with a layer of HfO₂, less this stack's. The learned potential is poor for open 4f shells, so it melted Y in place of Gd, and only the DFT relaxation tells the two apart. There Gd is trivalent, with its 4f electrons held in the core, so their levels are left out of the gap. Our DFT code has no PAW file of Eu, Gd or Yb with 4f in the core, so VASP calculated these cells. The undoped ones are our DFT code's.", "check_against_measurements": "This method missed its check: for six elements, differences between mean shifts were 0.32 V off, where 0.25 was allowed and predicting no change gives 0.44. That supports a large change's direction, and not its size. The other quantities are unchecked. Measured with Gd alone, in other stacks: about −0.35 V from a cap of unknown dose, though +0.11 V without the gate's silicon overlayer (Caraveo-Frescas et al., Applied Physics Letters, 2012). Measured with Y alone, in other stacks: −0.14 V for 0.1 nm of its oxide, and −0.22 V for 0.7 nm (Zheng et al., IEEE Transactions on Electron Devices, 2022).", "limits": "There is no silicon channel, gate metal or fixed charge, and the layer was put at the interface by hand. The potentials have no explicit long-range electrostatics. PET-MAD's energies favour large dipoles more than r²SCAN's do, so it probably exaggerates differences between layers. The slab's free faces can set its gap. The melt's height is fixed by an assumed volume for each oxide, which the added thickness mostly repeats.", "note": "This is one small glass. Its step scatters from glass to glass by 0.6 to 1.2 V, depending on the layer, so only the mean of many is a prediction. A state's shares are of its weight inside VASP's PAW spheres, and another division would give other shares.", "zero_of_the_shifts": "The blank only adds HfO₂ to HfO₂, which should shift nothing, yet its vacuum step lies 0.26 ± 0.05 V from that of the stack with no layer, for an unknown cause. So the zero of these shifts is unsure by about that much, and those from the blank were mostly more negative than the measured ones.", "threshold_shift_of_all_cells_V": {"mean": -0.417, "standard_error": 0.066, "cells": 128, "mean_from_the_stack_with_no_layer": -0.152}, "r2SCAN": {"vacuum_step_hafnia_less_silica_eV": -1.798, "slab_gap_eV": 3.982, "highest_filled_state_shares": {"O": 0.96, "Si": 0.01, "Hf": 0.0, "Gd": 0.0, "Y": 0.03}, "lowest_empty_state_shares": {"O": 0.15, "Si": 0.0, "Hf": 0.85, "Gd": 0.0, "Y": 0.0}, "threshold_shift_V": 0.154, "largest_force_left_eV_per_angstrom": 0.068, "dopants": {"Gd": {"effective_coordination_number": 4.67, "oxygen_bond_angstrom": 2.246, "share_of_its_oxygens_on_Si": 0.5, "share_of_its_oxygens_on_Hf": 0.4}, "Y": {"effective_coordination_number": 5.3, "oxygen_bond_angstrom": 2.25, "share_of_its_oxygens_on_Si": 0.62, "share_of_its_oxygens_on_Hf": 0.41}}, "Si_O_Si_bridges": 40, "oxygens_on_one_Si": 16, "O_O_bonds": 0}, "structure_from_the_learned_potentials": {"cell_angstrom": [10.5, 10.5, 29.0], "elements": "O O O O O O Si Si Si O O O Si O Si Si Si Si O O O O O Si O O O Si O O Si O O O Si O O O Si O O Si O O O O O Si Si O Si O O O O O Si O O Si O Si O Si Si Si O O Si O O O O Hf Hf O Hf Hf O O Hf O O O Hf O O O O O O O Hf O Hf O O O O O Hf Hf O O O Hf Hf Hf O Hf O Hf O O O Hf O Hf O O O O O Hf O O O O O Hf O O Hf O Hf O O O Hf O O Hf Hf O O Gd O O Y O Y O O Gd O Y O Y Y O O O Y O", "tags": "11001100000011010001100001110101101101101100000100001011100001010101011112222112122221212122212121222122211211112112121221211112221211111111221211111111111111111111", "positions_angstrom": [[2.071, 8.265, 11.988], [3.142, 5.978, 10.687], [2.245, 6.961, 5.863], [9.739, 0.756, 5.076], [0.463, 9.591, 9.706], [5.89, 10.207, 10.575], [4.377, 3.445, 6.644], [8.325, 4.834, 6.425], [2.793, 5.748, 6.791], [3.972, 4.904, 6.012], [1.731, 2.239, 8.714], [9.006, 8.667, 5.404], [4.416, 7.334, 14.08], [1.93, 0.938, 11.1], [6.05, 4.673, 8.652], [7.237, 0.23, 11.427], [5.438, 9.182, 6.48], [8.047, 7.608, 6.201], [8.058, 1.578, 6.847], [3.747, 0.502, 9.425], [4.126, 8.23, 10.16], [2.16, 9.079, 7.614], [0.265, 2.458, 6.653], [9.608, 6.411, 8.435], [4.755, 3.789, 8.204], [6.86, 3.953, 9.833], [2.798, 3.532, 13.076], [10.019, 9.709, 11.029], [3.973, 8.956, 5.805], [0.881, 5.986, 12.096], [6.451, 1.424, 6.725], [7.136, 1.787, 11.125], [4.106, 1.223, 18.85], [10.213, 9.863, 7.283], [9.849, 6.516, 11.582], [8.954, 6.306, 12.868], [1.187, 9.284, 5.206], [5.526, 6.068, 9.302], [3.983, 2.853, 12.189], [9.506, 5.06, 7.537], [9.513, 6.068, 10.043], [7.748, 4.9, 16.761], [5.422, 9.258, 8.124], [1.712, 4.614, 7.263], [3.032, 2.526, 6.53], [6.487, 8.022, 6.074], [5.645, 2.652, 6.013], [4.067, 6.771, 9.543], [9.346, 2.083, 5.987], [3.34, 6.514, 8.104], [2.411, 8.58, 6.078], [6.914, 4.845, 7.271], [7.211, 10.368, 12.982], [8.411, 7.38, 7.81], [9.938, 8.152, 11.572], [8.526, 10.155, 10.611], [2.69, 1.701, 9.914], [0.404, 7.352, 8.207], [8.251, 6.157, 5.488], [1.647, 2.975, 7.285], [6.047, 0.08, 5.921], [2.381, 6.697, 11.901], [5.942, 1.275, 8.258], [6.862, 3.341, 11.339], [10.173, 9.781, 5.662], [5.277, 0.046, 9.081], [8.738, 3.546, 5.503], [5.448, 3.586, 12.203], [0.667, 8.96, 8.227], [7.965, 3.952, 12.278], [10.46, 10.45, 12.409], [4.007, 7.552, 15.693], [10.162, 9.057, 18.002], [2.025, 4.404, 22.391], [9.022, 4.398, 22.398], [0.273, 0.262, 22.1], [0.278, 6.987, 23.493], [7.248, 8.004, 19.766], [2.496, 0.438, 16.657], [7.276, 5.513, 22.113], [2.187, 0.279, 18.586], [7.276, 0.264, 22.107], [5.528, 5.844, 23.924], [0.258, 2.984, 21.909], [3.774, 1.734, 23.493], [7.787, 3.891, 17.999], [2.023, 0.594, 23.91], [6.261, 5.086, 16.152], [5.522, 3.032, 23.877], [1.976, 9.196, 20.054], [2.033, 8.287, 23.856], [3.792, 8.236, 21.904], [0.269, 1.736, 23.492], [8.998, 9.454, 20.245], [3.783, 6.99, 23.492], [5.617, 7.024, 19.102], [9.029, 8.285, 23.87], [9.109, 4.103, 20.352], [2.029, 5.848, 23.916], [2.017, 3.034, 23.859], [5.528, 9.649, 22.388], [10.474, 7.997, 19.746], [9.025, 0.589, 23.917], [3.778, 0.264, 22.098], [5.533, 8.286, 23.867], [7.458, 3.055, 19.778], [5.578, 10.45, 18.24], [5.528, 4.398, 22.4], [3.968, 1.31, 12.746], [3.574, 9.63, 15.637], [2.49, 5.221, 16.349], [3.717, 2.983, 19.8], [5.52, 0.589, 23.915], [9.01, 1.638, 19.948], [8.853, 6.91, 19.869], [7.272, 1.736, 23.5], [5.442, 10.334, 16.158], [9.024, 9.648, 22.39], [7.318, 9.24, 18.13], [9.031, 5.842, 23.921], [3.782, 2.985, 21.911], [9.199, 8.825, 15.203], [3.78, 5.511, 22.108], [9.89, 7.515, 16.606], [0.33, 3.743, 18.031], [3.689, 4.104, 18.221], [8.323, 6.41, 16.994], [9.016, 3.032, 23.875], [7.27, 2.982, 21.914], [2.026, 9.653, 22.384], [6.901, 1.311, 18.77], [0.275, 5.51, 22.107], [3.884, 8.092, 19.749], [1.943, 4.229, 20.213], [0.211, 2.733, 19.808], [5.545, 9.434, 20.196], [8.558, 0.875, 16.513], [5.573, 3.8, 20.261], [1.792, 5.117, 18.221], [3.037, 6.586, 18.932], [0.272, 8.235, 21.907], [7.281, 6.989, 23.499], [8.866, 0.216, 18.481], [7.282, 8.234, 21.909], [3.155, 6.429, 13.375], [1.625, 1.416, 13.278], [4.386, 8.915, 13.662], [0.57, 6.887, 15.149], [4.585, 5.892, 17.252], [0.267, 1.127, 18.246], [7.394, 5.204, 13.838], [0.506, 6.7, 18.235], [3.798, 9.222, 18.058], [7.457, 10.103, 15.085], [5.791, 6.633, 13.804], [1.604, 4.896, 14.435], [1.997, 1.708, 20.021], [3.677, 9.757, 11.64], [9.925, 2.596, 16.371], [2.031, 9.971, 14.298], [0.673, 2.862, 14.685], [8.646, 4.244, 15.554], [0.4, 8.609, 13.686], [3.566, 2.886, 10.591]]}, "structure_after_r2SCAN": {"cell_angstrom": [10.5, 10.5, 29.0], "elements": "O O O O O O Si Si Si O O O Si O Si Si Si Si O O O O O Si O O O Si O O Si O O O Si O O O Si O O Si O O O O O Si Si O Si O O O O O Si O O Si O Si O Si Si Si O O Si O O O O Hf Hf O Hf Hf O O Hf O O O Hf O O O O O O O Hf O Hf O O O O O Hf Hf O O O Hf Hf Hf O Hf O Hf O O O Hf O Hf O O O O O Hf O O O O O Hf O O Hf O Hf O O O Hf O O Hf Hf O O Gd O O Y O Y O O Gd O Y O Y Y O O O Y O", "tags": "11001100000011010001100001110101101101101100000100001011100001010101011112222112122221212122212121222122211211112112121221211112221211111111221211111111111111111111", "positions_angstrom": [[2.025, 8.157, 11.846], [3.125, 5.872, 10.593], [2.245, 6.961, 5.863], [9.739, 0.756, 5.076], [0.486, 9.57, 9.704], [5.833, 10.182, 10.537], [4.377, 3.445, 6.644], [8.325, 4.834, 6.425], [2.793, 5.748, 6.791], [3.972, 4.904, 6.012], [1.731, 2.239, 8.714], [9.006, 8.667, 5.404], [4.437, 7.171, 13.894], [1.935, 0.925, 11.066], [6.05, 4.673, 8.652], [7.238, 0.12, 11.297], [5.438, 9.182, 6.48], [8.047, 7.608, 6.201], [8.058, 1.578, 6.847], [3.703, 0.46, 9.352], [4.145, 8.162, 10.173], [2.16, 9.079, 7.614], [0.265, 2.458, 6.653], [9.608, 6.411, 8.435], [4.755, 3.789, 8.204], [6.884, 3.903, 9.775], [2.919, 3.44, 13.041], [9.989, 9.606, 10.979], [3.973, 8.956, 5.805], [0.853, 5.87, 12.006], [6.451, 1.424, 6.725], [7.267, 1.665, 10.93], [3.994, 0.922, 18.611], [10.213, 9.863, 7.283], [9.809, 6.41, 11.536], [8.92, 6.201, 12.821], [1.187, 9.284, 5.206], [5.55, 6.054, 9.319], [4.09, 2.734, 12.161], [9.506, 5.06, 7.537], [9.476, 5.99, 10.004], [7.639, 4.681, 16.49], [5.422, 9.258, 8.124], [1.712, 4.614, 7.263], [3.032, 2.526, 6.53], [6.487, 8.022, 6.074], [5.645, 2.652, 6.013], [4.078, 6.722, 9.527], [9.346, 2.083, 5.987], [3.34, 6.514, 8.104], [2.411, 8.58, 6.078], [6.914, 4.845, 7.271], [7.212, 10.281, 12.849], [8.411, 7.38, 7.81], [9.922, 8.043, 11.5], [8.492, 9.964, 10.497], [2.706, 1.677, 9.884], [0.404, 7.352, 8.207], [8.251, 6.157, 5.488], [1.647, 2.975, 7.285], [6.047, 0.08, 5.921], [2.345, 6.597, 11.785], [5.942, 1.275, 8.258], [6.989, 3.197, 11.219], [10.173, 9.781, 5.662], [5.245, 0.05, 9.052], [8.738, 3.546, 5.503], [5.607, 3.411, 12.177], [0.667, 8.96, 8.227], [8.142, 3.789, 12.11], [10.423, 10.348, 12.352], [4.069, 7.319, 15.512], [10.098, 8.81, 17.732], [1.912, 4.074, 22.059], [8.909, 4.068, 22.065], [0.16, -0.067, 21.767], [0.165, 6.658, 23.16], [7.155, 7.731, 19.434], [2.414, 0.254, 16.408], [7.163, 5.183, 21.78], [2.063, 0.018, 18.306], [7.163, -0.066, 21.774], [5.414, 5.514, 23.591], [0.144, 2.655, 21.576], [3.661, 1.405, 23.16], [7.648, 3.651, 17.71], [1.91, 0.265, 23.577], [6.165, 4.841, 15.834], [5.409, 2.702, 23.544], [1.874, 8.918, 19.764], [1.92, 7.958, 23.523], [3.679, 7.907, 21.571], [0.156, 1.406, 23.159], [8.882, 9.169, 19.935], [3.67, 6.66, 23.159], [5.512, 6.779, 18.778], [8.916, 7.955, 23.537], [8.996, 3.811, 20.034], [1.916, 5.518, 23.583], [1.903, 2.704, 23.526], [5.415, 9.32, 22.055], [10.374, 7.728, 19.455], [8.912, 0.26, 23.585], [3.664, -0.066, 21.765], [5.42, 7.956, 23.535], [7.341, 2.778, 19.467], [5.482, 10.202, 18.013], [5.415, 4.069, 22.068], [4.037, 1.189, 12.698], [3.541, 9.395, 15.491], [2.429, 5.064, 16.127], [3.6, 2.688, 19.492], [5.406, 0.26, 23.582], [8.9, 1.374, 19.625], [8.75, 6.65, 19.536], [7.159, 1.406, 23.167], [5.333, 10.176, 15.978], [8.911, 9.319, 22.058], [7.225, 8.992, 17.816], [8.918, 5.512, 23.589], [3.669, 2.655, 21.578], [9.156, 8.6, 15.025], [3.667, 5.182, 21.775], [9.805, 7.266, 16.372], [0.23, 3.504, 17.741], [3.554, 3.786, 17.911], [8.199, 6.192, 16.734], [8.902, 2.703, 23.542], [7.157, 2.653, 21.582], [1.913, 9.324, 22.051], [6.795, 1.05, 18.49], [0.161, 5.18, 21.774], [3.778, 7.821, 19.433], [1.836, 3.938, 19.91], [0.098, 2.462, 19.489], [5.445, 9.139, 19.89], [8.469, 0.643, 16.262], [5.454, 3.508, 19.946], [1.7, 4.856, 17.956], [2.948, 6.286, 18.703], [0.159, 7.905, 21.574], [7.167, 6.66, 23.166], [8.78, -0.042, 18.182], [7.169, 7.904, 21.576], [3.134, 6.33, 13.235], [1.644, 1.291, 13.235], [4.418, 8.772, 13.552], [0.57, 6.728, 14.984], [4.499, 5.588, 16.998], [0.161, 0.874, 17.961], [7.318, 5.001, 13.612], [0.423, 6.44, 17.98], [3.669, 8.957, 17.747], [7.343, 9.809, 14.906], [5.8, 6.502, 13.51], [1.551, 4.753, 14.223], [1.877, 1.439, 19.713], [3.634, 9.675, 11.598], [9.805, 2.385, 16.103], [2.064, 9.76, 14.102], [0.609, 2.771, 14.498], [8.574, 4.051, 15.302], [0.389, 8.463, 13.57], [3.671, 2.795, 10.566]]}, "run_times": ["melt and quench of 2 cells with the learned potential PET-MAD, 64 runs (164 atoms): 2,762 to 4,802 s each on 4 vCPUs (AMD EPYC, Intel Xeon).", "r²SCAN relaxation in VASP, 128 runs (164 atoms): 996 to 7,577 s each on 16 vCPUs (AMD EPYC, Intel Xeon).", "HSE06 single point in VASP, 4 runs (164 atoms): 1,537 to 2,194 s each on 16 vCPUs (AMD EPYC, Intel Xeon)."]}